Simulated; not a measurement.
{"formula": "CeNiC2", "space_group": "Amm2", "property": "surface energy and work function", "of": {"face": "(1 1 1)", "terminations": ["Ni, with Ce at 0.28 Å beneath it as cut", "C, with C at 0.80 Å and Ce at 0.94 Å beneath it as cut"]}, "method": {"name": "r²SCAN on a slab", "program": "dft", "known_error": "In our r²SCAN tests on four faces of Fe and Ni, work functions were 0.25 to 1.0 eV too low, and Fe's mean surface energy matched measurement; other magnets' are untested."}, "notes": ["The slab was started in the crystal's magnetic order, and no other was tried at the face.", "Its f electrons can settle in other orbitals than the crystal's, which isn't checked directly. In our tests that moved a metal's surface energy by about 0.1 J/m², and made an oxide's far too high.", "The surface stress is rough: in our test on one face of a metal, it went from 0.8 to 1.9 N/m with the mesh and the thickness.", "The moments are sizes, for each element's outermost atoms, however deep those lie. Each is within a sphere whose radius is about 0.4 of its atom's shortest bond, so a change in that bond at the face changes the value by that alone.", "The cut breaks 20.0 Ce–C (2.73 to 2.78 Å), 15.0 Ce–Ni (3.04 to 3.07 Å), 5.0 Ce–Ce (3.77 Å) and 5.0 Ni–C (1.94 Å) bonds per nm², for the two new faces together.", "The slab's two sides differ, so its energy and stress are their means, and any pair of numbers is in the order of the terminations.", "The slab is bare and stoichiometric. A learned potential (PET-OMat) chose its cut and starting positions, from which r²SCAN relaxed it, with its middle held. A reconstruction may have been missed, and no other thickness was tried.", "The remaining notes are on the crystal's structure and ground state.", "r²SCAN leaves the 4f electron of trivalent Ce at the Fermi level, which can make an insulator a metal. A partly filled 4f shell has several states in r²SCAN, and a calculation can end in one that is up to 0.1 eV per atom above the lowest.", "r²SCAN can give a metal moments that are too large, or that the real one lacks, and can choose the wrong order."], "caution": "Some of these results are doubtful; see the notes after them.", "values": {"mean_surface_energy_J_per_m2": 1.25, "work_function_eV": [2.64, 2.85], "mean_tensile_surface_stress_averaged_over_directions_N_per_m": 0.1, "outer_atoms_move_out_from_slab_middle_A": [{"Ni": -0.31}, {"C": -0.42}], "moment_within_spheres_of_topmost_atoms_μB": [{"Ce": 0.85}, {"Ce": 0.89}], "their_moment_within_spheres_in_the_crystal_μB": [{"Ce": 0.76}, {"Ce": 0.76}]}, "structure": {"cell": {"a": 3.87, "b": 4.506, "c": 6.047}, "sites": [["Ce", "2a", 0, 0, 0], ["Ni", "2b", 0.5, 0, 0.3943], ["C", "4e", 0.5, 0.1524, 0.7036]], "relaxed_in": "r²SCAN", "starting_structure": "a calculated one from the Materials Project", "slab": {"atoms": 32, "thickness_A": 10.6, "surface_cell": {"a": 5.4, "b": 7.54, "gamma": 101.5}}}, "ground_state": {"method": "r²SCAN", "program": "dft", "energy_above_hull_meV_per_atom": 0, "magnetic_order": "antiferromagnetic", "kind_of_order_is_decided_in_this_method": false}, "notes_on_the_results": {"notes": ["Those differ slightly, which adds to the error of any difference between the runs, and can by itself fail a check.", "The remaining notes are on the crystal's structure and ground state.", "Learned potentials relaxed some other structures of this formula and put them higher, and DFT didn't calculate them, so one may still be lower.", "The magnetic order is undecided, since the states that were compared may fill their orbitals differently."]}, "run_times": {"this_property": ["The learned potential PET-OMat, first guess at the structure, which DFT may not use (8 atoms): 17 s on 4 vCPUs (Intel Xeon).", "The learned potential PET-OMat, screening and relaxations of candidate slabs, 3 runs (at most 96 atoms): from 64 s (1 face) to 4.0 min (12 faces) on 16 vCPUs, summing to 6.5 min.", "r²SCAN relaxation in a fixed cell, 2 runs (spin-polarised, cell with vacuum, 7 steps): 2.7 min (32 atoms, 35 k-points) and 20 min (48 atoms, 24 k-points) on 16 vCPUs.", "r²SCAN single point, 3 runs (spin-polarised): from 6 s (8 atoms, 1,836 k-points) to 23 s (32 atoms, 80 k-points, cell with vacuum) on one H100 GPU, summing to 35 s.", "r²SCAN single point, 5 runs (spin-polarised): from 26 s (8 atoms, 1,800 k-points) to 11 min (48 atoms, 54 k-points, cell with vacuum) on 16 vCPUs, summing to 20 min.", "r²SCAN relaxation in a fixed cell, with its SCF unconverged, 4 runs (spin-polarised, cell with vacuum): from 3.8 min (24 atoms, 49 k-points) to 21 min (48 atoms, 25 k-points) on 16 vCPUs, summing to 46 min.", "r²SCAN relaxation in a fixed cell, 4 runs (spin-polarised, cell with vacuum): from 22 min (24 atoms, 49 k-points, 7 steps) to 2.9 h (48 atoms, 24 k-points, 7 steps) on 32 vCPUs (Intel Xeon), summing to 6.2 h.", "r²SCAN single point, 2 runs (24 atoms, spin-polarised, cell with vacuum): 34 min (108 k-points) and 94 min (100 k-points) on 16 vCPUs.", "r²SCAN single point, 2 runs (48 atoms, spin-polarised, cell with vacuum): 73 min (56 k-points) and 2.3 h (60 k-points) on 32 vCPUs.", "r²SCAN single point, with its SCF unconverged, 2 runs (48 atoms, spin-polarised, cell with vacuum): 1.8 h (56 k-points) and 2.1 h (60 k-points) on 16 vCPUs (Intel Xeon).", "Together these used 433 vCPU-hours and 35 s of an H100.", "These runs were for 6 cuts of its faces together."]}}